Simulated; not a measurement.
{"formula": "Fe2ZnAl3", "space_group": "P4/mmm", "property": "altermagnetism and spin splitting", "method": {"name": "r²SCAN", "program": "dft", "known_error": "Its classing of a given order agreed with a second analysis for all 137 antiferromagnets in our tests, so it is as sure as the calculated order and structure."}, "notes": ["The remaining notes are on the crystal's structure and ground state.", "r²SCAN puts the magnetic metals Cr, Fe and Co too low in energy beside many of their compounds, so one that has been made can seem unstable, most of all where that element is among its competing phases.", "r²SCAN can give a metal moments that are too large, or that the real one lacks, and can choose the wrong order."], "values": {"is_altermagnet": false, "largest_spin_moment_within_a_sphere_μB": 1.34}, "structure": {"cell": {"a": 2.963, "c": 8.747}, "sites": [["Fe", "2g", 0, 0, 0.3346], ["Zn", "1a", 0, 0, 0], ["Al", "1d", 0.5, 0.5, 0.5], ["Al", "2h", 0.5, 0.5, 0.1906]], "relaxed_in": "r²SCAN", "starting_structure": "a calculated one from the Alexandria database"}, "ground_state": {"method": "r²SCAN", "program": "dft", "energy_above_hull_meV_per_atom": 81, "magnetic_order": "antiferromagnetic"}, "notes_on_the_results": {"notes": ["In the calculated order, spins are opposed in all of the Fe–Fe pairs at 2.89 Å and in all at 2.96 Å. The real crystal's pattern can be another.", "It isn't an altermagnet, since a translation takes one spin's atoms to the other's, which makes the two spins' bands the same at every k-point. None of the orders that were searched is one."]}}